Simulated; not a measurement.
{"formula": "BaAu2SnS4", "space_group": "C222_1", "property": "point defect", "of": {"defect": "F on S's site", "site": ["S", "8c", 0.2152, 0.3222, 0.0055]}, "method": {"name": "HSE06 supercell at one k-point, with the atoms held where r²SCAN+rVV10 left them after a search in PBEsol, and corrected for its size", "program": "VASP 6.6.1, with our DFT code for the band gap and the permittivities, and pydefect 0.10.1 for the correction", "known_error": "Twenty donors' levels were 0.13 eV from measured ones on average, but the eight deeper than 0.1 eV were 0.3 off and the worst 1.2."}, "notes": ["Charges from +1 to −1 were calculated, in a supercell of 48 atoms whose images lie 11.0 Å apart. There, at one mean-value k-point, away from Γ, VASP relaxed 13 defect structures with PBEsol, and then, with r²SCAN+rVV10, the best at each charge that the defect held. A relaxation stops, often at its first step in the second functional, once it is predicted to gain under 4 meV more in the first or 8 meV in the second, and that gain is counted. One that runs out of steps may have up to 50 meV left. The size correction (after Kumagai and Oba) uses a static permittivity of 9.9 to 13.0 by axis. Of two sites it is on the one that is lowest at a charge of +1, by 0.06 eV in PBEsol. Its other charges were started only there, and on another site its levels may differ.", "Only the nearest neighbours are listed, so longer bonds may be left out."], "caution": "The crystal's structure or ground state is in some doubt; see the notes after the results.", "values": {"host_band_gap_eV": 1.48, "stable_charges": [1, -1], "further_charges_may_be_stable": true, "transition_levels": [{"charges": "+1/-1", "above_valence_band_eV": 0.67, "below_conduction_band_eV": 0.81}]}, "structure": {"cell": {"a": 6.709, "b": 10.991, "c": 10.955}, "sites": [["Ba", "4b", 0, 0.2201, 0.25], ["Au", "8c", 0.003, 0.0932, 0.5971], ["Sn", "4a", 0.499, 0, 0], ["S", "8c", 0.2152, 0.3222, 0.0055], ["S", "8c", 0.2137, 0.4885, 0.3202]], "relaxed_in": "r²SCAN+rVV10", "starting_structure": "a calculated one from the Open Quantum Materials Database"}, "ground_state": {"method": "r²SCAN+rVV10", "program": "our DFT code", "energy_above_hull_meV_per_atom": 0, "magnetic_order": "none"}, "notes_on_the_results": {"notes": ["VASP then ran HSE06 on three of the defect's structures and on the perfect cell, with the atoms held. Those are the states that were stable in r²SCAN or might become so, and the hybrid hasn't tested any other charge. The valence-band top is the perfect cell's highest level, moved by r²SCAN's step from its k-point to the true top, and the gap of 1.5 eV is HSE06's by our DFT code. These values leave out spin–orbit coupling, which narrows the ground state's gap by 0.08 eV.", "As the Fermi level rises through the gap, the defect's charge goes from +1 to −1. (+1/−1) lies 0.67 eV above the valence-band top and 0.81 eV below the conduction-band bottom. It takes more than one electron at once, but there the charge 0 lies 0.08 eV higher, so near that a negative U isn't shown.", "Counting from the valence-band top, the study from r²SCAN+rVV10's energies, in the same gap, has (+1/−1) at 0.52 eV.", "At a charge of +1, it has 1 Sn at 2.11 Å, 1 Au at 2.29 Å and 1 Ba at 2.97 Å, where S had 2 Au at 2.33 to 3.12 Å, 1 Sn at 2.43 Å and 1 Ba at 3.24 Å (of which 1 Au is now 3.47 Å away), and lies 0.7 Å off the site. At a charge of −1, it has 1 Sn at 2.20 Å, 1 Ba at 2.59 Å and 2 Au at 2.63 to 3.20 Å, where S had 2 Au at 2.33 to 3.12 Å, 1 Sn at 2.43 Å and 1 Ba at 3.24 Å (of which 1 Sn is now 3.86 Å away), and lies 1.9 Å off the site.", "The remaining notes are on the crystal's structure and ground state.", "At its size, the gap in r²SCAN+rVV10 is typically 20 to 40% too narrow, by our tests, and can be under half the real one."]}, "run_times": {"this_property": ["Our DFT code, r²SCAN single point, 2 runs (16 atoms): 16 s (32 k-points) and 35 s (108 k-points) on 4 vCPUs (AMD EPYC).", "Our DFT code, r²SCAN single point with band energies (16 atoms, 32 k-points, bands at 54 k-points): 18 s on 16 vCPUs (AMD EPYC).", "Our DFT code, r²SCAN single point with band energies, 2 runs (16 atoms): 30 s (63 k-points, bands at 4 k-points) and 47 s (32 k-points, bands at 8 k-points) on 4 vCPUs.", "Our DFT code, HSE06 single point with band energies (16 atoms, 63 k-points, bands at 1 k-point): 1.9 min on 32 vCPUs (AMD EPYC).", "Our DFT code, r²SCAN DFPT Γ-point phonons, permittivity and Born charges with their ground state (16 atoms, 75 k-points, further k-points of its own for the field's response): 2.8 min on 16 vCPUs (AMD EPYC).", "pydefect, finite-size charge corrections, 14 runs: 2 to 4 s each on 4 vCPUs, summing to 35 s.", "Its runs, timed or not, include those on the perfect crystal, and the semilocal search for the defect's structures."]}}